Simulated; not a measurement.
{"formula": "BaAg2Te2", "space_group": "Pnma", "property": "spin–orbit splittings at the band edges", "method": {"name": "r²SCAN with spin–orbit coupling", "program": "our DFT code", "known_error": "In our tests on 11 semiconductors with no atom heavier than tellurium, r²SCAN's split-off energies were typically 5% under the measured ones (in Carrier and Wei, arXiv:cond-mat/0403409), while its gaps are usually too narrow, and its spin splittings have had only one test against measurement (Sakano et al., arXiv:1205.3005)."}, "notes": ["The bands, and so the gap, were made self-consistent with spin–orbit coupling, with no atom moved.", "The crystal has an inversion, which with time reversal keeps every level twofold, so no band's spins are split.", "The remaining notes are on the crystal's structure and ground state.", "r²SCAN+rVV10 puts Cu's and Ag's filled d levels too high, so such a compound's gap is typically 0.6 to 1.1 eV too narrow, and can close.", "With spin–orbit coupling a gap in r²SCAN+rVV10 is usually too narrow, so it needn't be nearer the real one than the gap without."], "caution": "Some of these results are doubtful; see the notes after them.", "values": {"r²SCAN_gap_without_the_coupling_eV": 1.13, "r²SCAN_gap_with_the_coupling_eV": 1.01, "valence_top_at": "Γ", "conduction_bottom_at": "Γ", "valence_spin_splitting_meV": 0, "valence_spin_splitting_coefficient_α_eV_Å": 0, "conduction_spin_splitting_meV": 0, "conduction_spin_splitting_coefficient_α_eV_Å": 0}, "structure": {"cell": {"a": 10.908, "b": 4.602, "c": 11.824}, "sites": [["Ag", "4c", 0.0566, 0.25, 0.0816], ["Ag", "4c", 0.0574, 0.25, 0.5475], ["Ba", "4c", 0.2543, 0.25, 0.8066], ["Te", "4c", 0.3149, 0.25, 0.5196], ["Te", "4c", 0.4794, 0.25, 0.1886]], "relaxed_in": "r²SCAN+rVV10", "starting_structure": "a calculated one from the Materials Project"}, "ground_state": {"method": "r²SCAN+rVV10", "program": "our DFT code", "energy_above_hull_meV_per_atom": 0, "magnetic_order": "none"}, "notes_on_the_results": {"notes": ["Without the coupling, the valence edge at Γ has three levels within 320 meV. With it, the second pair of levels there lies 217 meV lower than the first, and the third 425 meV lower. The closest fit to one threefold level has a split-off energy of 238 meV. That doesn't count as a value, since levels so far apart may be unrelated, and fit by chance.", "Without the coupling, the conduction edge isn't a threefold level that lies clear of the other bands, so it gets no split-off energy.", "The remaining notes are on the crystal's structure and ground state.", "An estimate puts this formula's other structure higher. It rests on a stored DFT result in VASP's r²SCAN+rVV10, shifted by a fit to the scale of our DFT code's r²SCAN+rVV10. Only the shift depends on a structure that a learned potential relaxed.", "The ground state's band edges weren't searched for again with spin–orbit coupling, so its gap with that may be too wide."]}, "run_times": {"this_property": ["Our DFT code, r²SCAN single point, 2 runs (20 atoms): 13 s (20 k-points) and 42 s (72 k-points) on 4 vCPUs.", "Our DFT code, r²SCAN single point with band energies, 2 runs (20 atoms, 20 k-points): 13 s (bands at 4 k-points) and 2.9 min (bands at 54 k-points) on 4 vCPUs.", "Our DFT code, r²SCAN+SOC single point with band energies (20 atoms, 20 k-points, with a search for the band edges over many further k-points): 42 s on 16 vCPUs (AMD EPYC).", "Together these used 27 vCPU-minutes."]}}